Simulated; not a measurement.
{"formula": "Li2Mg2IrAuIn2", "space_group": "P-4m2", "property": "orbital make-up of the electronic states", "method": {"name": "r²SCAN, with Löwdin's projections of the states", "program": "our DFT code", "known_error": "In our tests on 61 crystals, our DFT code and VASP agreed within 0.05 eV on a centre and 1 point on a share nine times in ten, but another choice of orbitals often changes a share by 10 to 60% of itself, and typically moves a centre by 0.1 eV, or by 0.3 for an early metal's d and 0.7 for a metal's p."}, "notes": ["Our DFT code projects the states on free atoms' orbitals, made orthogonal by Löwdin's method, and our own script averages over energy, so counts and shares are approximate.", "A shell's centre is the mean energy of the middle 80% of its filled states, over all its element's atoms, and its marks are the means around their 10% and 90% points. Its count includes its share of the bonds, so a formally empty shell has one too.", "Energies are from the Fermi level, and states are counted down to −12 eV, or −17 for In 5s and In 5p. A shell may have gaps between its marks, so its centre is a mean and needn't be a level. Weight in a distant band can pull a mark far out, and the centre too.", "Densities of states are of both spins, and are converged to about 5%, except beside narrow peaks and in dips. Those at the Fermi level are averaged over about 0.1 eV, so beside a steep edge they take in its tail.", "The rest of the states lies in shells that aren't named, such as most elements' outer s, or in no orbital, as between the atoms. Most metals' empty p shells aren't projected on, so their neighbours' counts and shares take in part of that weight.", "These states are calculated without spin–orbit coupling, which would split Au 5d, In 5p and Ir 5d."], "values": {"filled_shells": {"Ir 5d": {"electrons_per_atom": 8.4, "centre_eV": -2.28, "lower_mark_eV": -3.6, "upper_mark_eV": -0.9}, "Au 5d": {"electrons_per_atom": 9.7, "centre_eV": -5.21, "lower_mark_eV": -5.8, "upper_mark_eV": -4.2}, "In 5s": {"electrons_per_atom": 1.4, "centre_eV": -6.19, "lower_mark_eV": -8.1, "upper_mark_eV": -2.3}, "In 5p": {"electrons_per_atom": 3.0, "centre_eV": -2.89, "lower_mark_eV": -5.8, "upper_mark_eV": -0.5}}, "states_at_the_fermi_level_per_eV_per_atom": 0.35, "mean_states_per_eV_per_atom_in_ranges_from_the_fermi_level": {"−1.5 to 0 eV": 0.36, "−0.3 to 0 eV": 0.36, "0 to 0.3 eV": 0.33, "0 to 1.5 eV": 0.25}, "shares_at_the_fermi_level_percent": {"In 5p": 46, "Ir 5d": 24, "In 5s": 4, "Au 5d": 2, "the rest": 23}, "states_at_the_fermi_level_per_eV_per_atom_of_its_element": {"Ir 5d": 0.67, "Au 5d": 0.069, "In 5s": 0.06, "In 5p": 0.64}}, "structure": {"cell": {"a": 4.575, "c": 6.55}, "sites": [["Li", "1a", 0, 0, 0], ["Li", "1c", 0.5, 0.5, 0.5], ["Mg", "2g", 0, 0.5, 0.2388], ["Ir", "1b", 0.5, 0.5, 0], ["Au", "1d", 0, 0, 0.5], ["In", "2g", 0, 0.5, 0.7653]], "relaxed_in": "r²SCAN", "starting_structure": "a calculated one from the Open Quantum Materials Database"}, "ground_state": {"method": "r²SCAN", "program": "our DFT code", "energy_above_hull_meV_per_atom": 0, "magnetic_order": "none"}, "notes_on_the_results": {"notes": ["Within 1.5 eV of the Fermi level the density of states, per eV and atom and averaged over about 0.1 eV, is highest (0.43) at the lower end of that range. Within 1.5 eV of the Fermi level it is lowest (0.16) at the upper end of that range."]}, "run_times": {"this_property": ["Our DFT code, r²SCAN single point with density of states (8 atoms, 384 k-points, 1,960-point k-mesh for the density of states): 1.7 min on 4 vCPUs (Intel Xeon)."]}}